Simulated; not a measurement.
{"formula": "WO2", "space_group": "Fm-3m", "property": "magnetic ground state among collinear orders", "method": {"name": "r²SCAN+U (U = 3 eV on W)", "program": "dft", "known_error": "On oxides and halides with a U in our tests, it told rightly whether a magnet has a net moment or is an antiferromagnet in 158 of 184, missed measured ordered moments by 0.3 μB on average, and gave an order to 10 of 11 that really have none. Its competing phases and elements may have used any of our builds. Put on one zero, their energies agreed within 0.13 meV per atom in nine of ten, but about one magnetic run in fifty ended in another state."}, "notes": ["The moments are spins alone, and a site's is that within a sphere whose radius is about 0.4 of its atom's shortest bond. That holds only a third to three quarters of a 4d or 5d ion's spin.", "The values with spin–orbit coupling rest on a further run, with no atom moved and the spins started along c. All the others leave it out.", "The gap in r²SCAN+U may be too narrow, but a U on Mo or W can also open a gap in a crystal that is really a metal.", "The magnetic orders were compared without spin–orbit coupling, which is strong on W, and can change which is lowest."], "caution": "Some of these results are doubtful; see the notes after them.", "structure": {"cell": {"a": 4.956}, "sites": [["W", "4a", 0, 0, 0], ["O", "8c", 0.25, 0.25, 0.25]], "relaxed_in": "r²SCAN+U (U = 3 eV on W)", "starting_structure": "a calculated one from the Alexandria database"}, "values": {"magnetic_order": "ferromagnetic", "kind_of_order_is_decided_in_this_method": true, "net_moment_μB_per_formula_unit": 2.0, "magnetisation_T": 0.77, "site_moments_μB": {"W": 1.14}, "with_spin_orbit": {"sizes_of_spin_moments_μB": {"W": 1.12}, "net_spin_moment_μB_per_formula_unit": 1.98}, "without_it_on_the_same_k_points": {"sizes_of_spin_moments_μB": {"W": 1.14}, "net_spin_moment_μB_per_formula_unit": 2.0}, "list_of_orders": [{"order": "parallel spins", "energy_meV_per_magnetic_atom": 0}, {"order": "spins opposed in 1/4 of the W–W pairs at 3.50 Å and half at 4.96 Å", "energy_meV_per_magnetic_atom": 11.7}, {"order": "spins opposed in 1/3 of the W–W pairs at 3.50 Å and 1/3 at 4.96 Å", "energy_meV_per_magnetic_atom": 17.4}, {"order": "spins opposed in half of the W–W pairs at 3.50 Å and all at 4.96 Å", "energy_meV_per_magnetic_atom": 31}]}, "ground_state": {"method": "r²SCAN+U", "program": "dft", "energy_above_hull_meV_per_atom": 0}, "notes_on_the_results": {"notes": ["By their coarse meshes of k-points, the list's energies can be several meV off.", "One compound that might be among its lowest competing phases, W₈O₂₁ (from the Materials Project, space group Pbam, with 116 atoms in its primitive cell), went uncalculated, so the energy above the hull may be too low.", "The lowest calculated mixture of competing phases rests on the fitted energy of W, with which that metal's compounds are usually off by 0.1 eV for each of its atoms, and seldom by over 0.3. Alloys and other metal-rich compounds of W are left out in r²SCAN+U, and one of them might lower the mixture.", "This is the lowest state found from seven collinear starts. The list's distances and energies, per W, are from rougher runs with fewer k-points, on the structure relaxed from parallel spins. With the two compared states relaxed and with the full k-points, the best other state of short period (spins opposed in half of the pairs at 3.50 Å and all at 4.96 Å) lies 31 meV per W higher. An order that turns over less often, as with two layers up and two down, or unevenly, as with one spin in four, lies closer to parallel spins, at +11.7 meV per W with the full k-points, but isn't counted as the best other state. At least one more order whose period is longer than the shortest in its direction lies closer too, and isn't counted either. The list leaves out further states, from +44 up.", "The electrons with a U may settle in several states, and this is the lowest that a search found in this cell.", "A U works against bonds between atoms of Mo or W, and favours moments in their place. In our tests the U stretched the Mo–Mo pairs of four halides 0.6 to 0.7 Å beyond their measured lengths, which r²SCAN alone missed by 0.2 to 0.3. It stretched two other crystals' by 0.2, and left several as they were. In this crystal, atoms of Mo or W have moments, and their polyhedra share edges or faces. Not all such neighbours really bond. But if these do, their moments, their couplings and the gap may be false, and a form with shorter bonds may be more stable. An oxide may also seem much more stable than it is: of 36 with such moments, the U lowered the energy above the hull in 28, and by over 100 meV per atom in 11."]}}